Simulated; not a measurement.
{"formula": "Sc5Mg2", "space_group": "I4/mmm", "property": "relaxed structure and formation energy", "method": {"name": "r²SCAN", "program": "dft", "known_error": "On alloys and other crystals with few anions or none in our tests, it missed measured formation enthalpies by 0.05 eV per atom and volumes by 1.5% on average. Its competing phases and elements may have used any of our builds. Put on one zero, their energies agreed within 0.13 meV per atom in nine of ten, but about one magnetic run in fifty ended in another state."}, "notes": ["A learned potential took the relaxation's first steps, and DFT finished it. No distortion of lower symmetry was looked for, except any that an order of spins or orbitals brings, so the crystal may be unstable against one.", "The hull is built from a list of measured and predicted phases of these elements, in the same method. Most of those were relaxed by a learned potential and then loosely by DFT, which in a few left the potential's cell as it was.", "In our tests the cohesive energies of 22 transition metals missed by 0.4 eV per atom on average, and a compound carries its elements' errors in proportion.", "The states at the Fermi level are averaged over about 0.1 eV.", "A label such as Sc1 counts that element's sites, in the structure's order.", "The formation energy is relative to hcp Sc (ferromagnetic in r²SCAN, unlike the real metal; the moments lower that metal by about 40 meV per Sc atom) and hcp Mg.", "Our list of phases has no other structure of this formula, so none was compared.", "r²SCAN can give a metal moments that are too large, or that the real one lacks, and can choose the wrong order."], "caution": "Some of these results are doubtful; see the notes after them.", "structure": {"cell": {"a": 3.305, "c": 31.287}, "sites": [["Sc", "2a", 0, 0, 0], ["Sc", "4e", 0, 0, 0.1454], ["Sc", "4e", 0, 0, 0.4263], ["Mg", "4e", 0, 0, 0.2827]], "relaxed_in": "r²SCAN", "before_relaxation": {"source": "a calculated one from the Alexandria database", "space_group": "I4/mmm", "cell": {"a": 3.688, "c": 24.884}, "sites": [["Sc", "2a", 0, 0, 0], ["Sc", "4e", 0, 0, 0.1427], ["Sc", "4e", 0, 0, 0.4305], ["Mg", "4e", 0, 0, 0.2844]]}}, "values": {"formation_energy_eV_per_atom": 0.005, "energy_above_hull_meV_per_atom": 29, "cohesive_energy_eV_per_atom": 3.36, "band_gap_eV": 0.0, "states_at_fermi_level_per_eV_per_atom": 0.45, "unenhanced_sommerfeld_coefficient_mJ_per_K2_per_mol_of_atoms": 1.05, "density_g_per_cm3": 2.66, "volume_Å3_per_atom": 24.42, "magnetic_order": "ferrimagnetic", "kind_of_order_is_decided_in_this_method": true, "net_moment_μB_per_formula_unit": 1.72, "dimensions_of_bonding": 3, "is_polar": false, "nearest_neighbours_Å": {"Mg–Mg": 3.11, "Sc–Sc": 3.24}, "neighbours": {"Sc1": "12 Sc (8 at 3.28 and 4 at 3.31 Å) [cuboctahedron]", "Sc2": "8 Sc (4 at 3.24 and 4 at 3.31 Å) and 4 Mg at 3.24 Å [cuboctahedron]", "Sc3": "12 Sc (4 at 3.24, 4 at 3.28 and 4 at 3.31 Å) [cuboctahedron]", "Mg": "8 Mg (4 at 3.11 and 4 at 3.31 Å) and 4 Sc at 3.24 Å [cuboctahedron]"}, "lowest_mixture_of_other_formulas": [{"formula": "Sc4Mg3", "space_group": "I4/mmm", "share_of_atoms": 0.667, "formation_energy_eV_per_atom": -0.036, "structure_is_from": "Alexandria"}, {"formula": "Sc", "share_of_atoms": 0.333}], "energy_above_that_mixture_meV_per_atom": 29}, "notes_on_the_results": {"notes": ["The crystal's relaxation moved far from the starting structure.", "In its magnetic order, a distortion shifts atoms by up to 0.07 Å, which is averaged out in the structure that is given."]}, "run_times": {"relaxation_and_ground_state": ["The learned potential PET-MAD, first guess at the structure, which DFT may not use (7 atoms): 22 s on 4 vCPUs (AMD EPYC).", "r²SCAN single point, 2 runs (7 atoms, spin-polarised): 19 s (49 k-points) and 42 s (288 k-points, light settings) on 4 vCPUs (Intel Xeon).", "r²SCAN single point, 2 runs (14 atoms, 128 k-points, spin-polarised, light settings): 21 s each on 16 vCPUs (AMD EPYC).", "r²SCAN relaxation, 4 runs (spin-polarised): from 14 s (7 atoms, 256 k-points, 5 steps) to 22 s (7 atoms, 200 k-points, 12 steps) on 16 vCPUs (AMD EPYC), summing to 70 s.", "r²SCAN single point, 20 runs: from 7 s (7 atoms, 256 k-points, light settings) to 39 s (7 atoms, 288 k-points, spin-polarised, light settings) on 4 vCPUs, summing to 7.9 min.", "r²SCAN single point, 4 runs (14 atoms, spin-polarised): from 15 s (144 k-points, light settings) to 63 s (196 k-points, light settings) on 16 vCPUs, summing to 2.2 min.", "r²SCAN single point with band energies (7 atoms, 512 k-points, bands at 151 k-points, spin-polarised): 16 s on 16 vCPUs (AMD EPYC).", "Together these used 1.8 vCPU-hours."]}}